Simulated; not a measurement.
{"formula": "Ba4SrB3N6", "space_group": "Im-3m", "property": "electric field gradients and quadrupole couplings", "method": {"name": "r²SCAN", "program": "dft", "known_error": "In our tests on 74 crystals, 83 quadrupole couplings of various elements lay typically 10% from the measured ones, and within 25% four times in five, though small ones can be far off."}, "notes": ["The gradients are for atoms at rest. Vzz is the tensor's principal value of largest size. A coupling is the size of eQVzz/h, for the isotope's tabulated quadrupole moment Q (Stone, IAEA, INDC(NDS)-0833, 2021)."], "caution": "Some of these results are doubtful; see the notes after them.", "structure": {"cell": {"a": 8.004}, "sites": [["Ba", "8c", 0.25, 0.25, 0.25], ["Sr", "2a", 0, 0, 0], ["B", "6b", 0, 0.5, 0.5], ["N", "12e", 0.3307, 0, 0]], "relaxed_in": "r²SCAN", "starting_structure": "a guess, made by putting other elements into another crystal's structure, and relaxing or resizing it with learned potentials"}, "values": {"sites": {"Ba": {"Vzz_1e21_V_per_m2": -2.93, "asymmetry": 0.0, "isotope": "137Ba", "quadrupole_coupling_size_MHz": 16.7, "highest_NQR_line_MHz": 8.37}, "Sr": {"Vzz_1e21_V_per_m2": 0.0}, "B": {"Vzz_1e21_V_per_m2": -3.38, "asymmetry": 0.0, "Vzz_axis": "along ⟨100⟩ (towards a neighbouring N)", "isotope": "11B", "quadrupole_coupling_size_MHz": 3.32, "highest_NQR_line_MHz": 1.66}, "N": {"Vzz_1e21_V_per_m2": -0.5, "asymmetry": 0.0, "isotope": "14N", "quadrupole_coupling_size_MHz": 0.245, "highest_NQR_line_MHz": 0.184}}}, "ground_state": {"method": "r²SCAN", "program": "dft", "energy_above_hull_meV_per_atom": 47, "magnetic_order": "none"}, "notes_on_the_results": {"notes": ["Among the atoms of B, Vzz lies along 3 different directions.", "By Löwdin's projections, B's p orbital along the axis of Vzz holds 0.81 electrons, and the two across it 0.66 each on average. These counts move charge from anions to cations, so they compare only between sites with like neighbours, and to about 0.03 electron. In our tests an imbalance of under 0.2 electron followed the gradient poorly.", "At Ba and N, a coarser mesh of k-points may change the gradient by up to a quarter, or by 0.04 × 10²¹ V/m² where it is small.", "The remaining notes are on the crystal's structure and ground state.", "The ground state's Fermi level lies about 0.3 eV above a gap of about 2.8 eV, with 1 electron between them for every 14 atoms."]}, "run_times": {"this_property": ["r²SCAN single point with electric field gradients, 2 runs (14 atoms): 9 s (7×7×7 k-mesh) and 16 s (9×9×9 k-mesh) on 4 vCPUs (AMD EPYC).", "r²SCAN single point (14 atoms, 7×7×7 k-mesh): 13 s on 4 vCPUs (AMD EPYC).", "Together these used 2.5 vCPU-minutes."]}}